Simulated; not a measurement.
{"material": "amorphous SiO₂/largely crystalline HfO₂ with an oxide layer of C, at 3.6×10¹⁴ cations/cm²", "family": "thinner and thicker dipole layers between amorphous silica and largely crystalline hafnia", "design": {"dopant": "C", "codopant": null, "share": 50, "cations": 4}, "added_cations_1e14_per_cm2": {"C": 3.63}, "method": "Learned potentials made this structure. NEP89 quenched the two films, and PET-MAD relaxed them, and then, with every mass set to 25 u, melted the middle of the stack at 5000 K, held it at 3200 K for 4.5 ps, cooled it to 1400 K in 9 ps and then to 100 K, and relaxed it. r²SCAN at 500 eV (PAW, Γ point, dipole correction) then relaxed it for up to 12 steps, towards 0.12 eV/Å. Atoms tagged 0 stayed where the potentials put them, and those tagged 2 moved as one body. The undoped stacks' and crystalline oxides' values were calculated beforehand in the DFT code, with the same PAW files. A threshold shift is the vacuum step of a blank, which is the same stack with a layer of HfO₂, less this stack's. In trials with C alone, at eight cations a cell, no chain of bonds joined the silica to the hafnia in 12 of 16 cells. The shift of such a cell is that of two separate faces with the oxide between them, and not of a bonded gate stack. About half of the carbon was free CO₂. The blank's layer has as many cations as this one. What HSE06 adds to the blank is taken from a blank with eight. No cell was tested for whether bonds still join the silica to the hafnia.", "check_against_measurements": "At this dose the method failed its check. With La, Al and Y, mean shifts from the blank were 0.165 V off, where predicting no shift gives 0.166, though the three came out in the measured order. From the stack with no layer, which wasn't the check's zero, they were 0.05 V off. The measured values were interpolated or scaled from other doses, and the other elements and quantities are unchecked at this one. No measured shift was compared for C.", "limits": "There is no silicon channel, gate metal or fixed charge, and the layer was put at the interface by hand. The potentials have no explicit long-range electrostatics. PET-MAD's energies favour large dipoles more than r²SCAN's do, so it probably exaggerates differences between layers. The slab's free faces can set its gap. The melt's height is fixed by an assumed volume for each oxide, which the added thickness mostly repeats.", "note": "This is one small glass. Its step scatters from glass to glass by 0.6 to 1.2 V, depending on the layer, so only the mean of many is a prediction. A state's shares are as the DFT code divides it among the atoms, and another division would give other shares.", "zero_of_the_shifts": "The blank only adds HfO₂ to HfO₂, which should shift nothing, yet its vacuum step lies 0.21 ± 0.05 V from that of the stack with no layer, for an unknown cause. So the zero of these shifts is unsure by about that much, and those from the blank were mostly more negative than the measured ones.", "r2SCAN": {"vacuum_step_hafnia_less_silica_eV": -1.706, "slab_gap_eV": 4.098, "highest_filled_state_shares": {"Si": 0.04, "O": 0.95, "Hf": 0.01, "C": 0.0}, "lowest_empty_state_shares": {"Si": 0.0, "O": 0.4, "Hf": 0.59, "C": 0.01}, "threshold_shift_V": -0.038, "largest_force_left_eV_per_angstrom": 0.9, "dopants": {"C": {"effective_coordination_number": 2.48, "oxygen_bond_angstrom": 1.22, "share_of_its_oxygens_on_Si": 0.1, "share_of_its_oxygens_on_Hf": 0.6}}, "Si_O_Si_bridges": 45, "oxygens_on_one_Si": 6, "O_O_bonds": 0}, "structure_from_the_learned_potentials": {"cell_angstrom": [10.5, 10.5, 29.0], "elements": "Si O O O O O O Si O Si O O Si O Si Si O O O O O O O Si O Si Si Si O Si O O Si O Si O O O Si Si O O O O O O Si Si O O O O O O Si Si O O O O O Si Si O O O O Si O Si O Si O Hf Hf O Hf Hf Hf O O Hf Hf O O Hf Hf O Hf O O O O O O O Hf O Hf Hf O O O Hf O O O O O O Hf O O Hf O O O Hf O O O Hf O O O Hf O Hf O O O O O O O Hf Hf O Hf Hf O O O O O C O O O O O C O C C O", "tags": "000101010101000101100110101010011100000101101001111000110010110010111110122221212221221211212122211112212211221111111222222112211121212112212111111111111111", "positions_angstrom": [[4.192, 7.309, 6.526], [10.113, 2.678, 7.202], [5.676, 0.878, 5.404], [4.464, 4.608, 12.615], [7.445, 2.252, 6.91], [3.084, 6.737, 12.608], [2.158, 2.069, 6.681], [2.122, 6.422, 13.852], [2.629, 6.923, 6.299], [1.672, 3.174, 14.021], [1.363, 6.406, 8.627], [2.555, 5.18, 10.694], [7.486, 5.762, 8.861], [6.693, 7.176, 8.748], [5.198, 10.013, 6.223], [8.03, 0.383, 9.949], [8.448, 8.192, 6.66], [7.58, 5.169, 10.336], [7.104, 4.674, 12.939], [10.499, 6.681, 6.259], [5.989, 3.708, 5.537], [3.459, 2.502, 10.989], [0.616, 7.057, 10.963], [3.377, 1.341, 7.477], [9.231, 8.319, 12.35], [1.363, 6.176, 6.999], [8.27, 9.581, 12.43], [5.959, 2.256, 6.287], [4.347, 0.246, 11.912], [1.162, 3.162, 7.363], [6.44, 9.789, 7.245], [8.901, 3.224, 11.601], [1.177, 5.784, 10.11], [8.79, 0.179, 11.365], [8.837, 1.728, 7.507], [5.156, 6.067, 6.167], [8.263, 9.516, 9.063], [6.666, 4.734, 7.907], [5.213, 7.354, 9.364], [0.009, 3.301, 11.388], [4.788, 8.552, 5.62], [2.815, 2.169, 13.45], [4.837, 6.224, 10.453], [4.737, 2.256, 7.387], [6.443, 0.543, 10.271], [1.644, 3.34, 8.918], [6.424, 5.077, 6.313], [5.577, 9.97, 11.172], [8.4, 10.174, 13.955], [1.032, 2.412, 15.282], [0.652, 3.596, 12.85], [8.926, 6.031, 8.177], [8.643, 1.626, 9.115], [3.774, 10.405, 6.893], [4.029, 1.815, 12.38], [8.159, 4.683, 11.77], [4.245, 7.67, 8.124], [7.83, 5.786, 5.812], [5.112, 8.75, 10.238], [1.404, 4.589, 6.676], [9.22, 5.765, 12.298], [10.168, 7.027, 12.265], [8.938, 6.659, 6.667], [8.978, 0.225, 6.895], [10.04, 9.776, 17.727], [2.813, 1.052, 8.974], [0.113, 4.584, 10.38], [2.228, 2.212, 9.97], [0.842, 2.0, 10.833], [3.826, 5.638, 11.608], [5.355, 2.2, 13.208], [8.029, 9.513, 7.453], [7.62, 1.591, 18.781], [9.56, 1.536, 23.169], [4.312, 9.37, 22.068], [0.813, 7.93, 23.592], [6.06, 1.534, 23.169], [0.713, 3.17, 18.353], [9.56, 6.786, 23.168], [9.173, 0.948, 15.543], [2.562, 8.253, 21.775], [7.809, 9.372, 22.071], [2.561, 6.782, 23.165], [4.313, 1.276, 19.425], [0.807, 5.49, 23.535], [0.811, 4.119, 22.066], [9.355, 5.659, 19.499], [7.806, 5.492, 23.541], [2.444, 0.593, 19.308], [2.177, 4.5, 17.739], [7.812, 2.684, 23.595], [7.823, 6.715, 19.054], [6.061, 3.005, 21.78], [2.629, 7.129, 15.197], [7.812, 7.934, 23.596], [4.31, 7.931, 23.594], [7.809, 4.122, 22.069], [2.021, 1.808, 17.656], [0.654, 0.759, 16.449], [6.115, 0.457, 19.448], [5.047, 7.251, 19.075], [2.561, 3.002, 21.774], [4.308, 2.681, 23.594], [3.151, 5.613, 16.331], [7.806, 0.243, 23.544], [9.549, 0.283, 21.584], [0.698, 1.645, 19.787], [6.396, 4.283, 17.906], [0.813, 2.681, 23.593], [2.556, 0.278, 21.583], [2.46, 5.649, 19.457], [10.363, 7.171, 16.593], [2.687, 7.002, 17.934], [5.802, 3.904, 14.123], [0.039, 9.954, 14.747], [4.241, 4.761, 19.86], [9.842, 1.844, 17.65], [0.811, 9.369, 22.067], [9.559, 8.257, 21.78], [6.056, 0.282, 21.584], [0.807, 0.24, 23.536], [4.31, 4.12, 22.067], [2.557, 5.528, 21.582], [0.569, 6.83, 19.426], [2.136, 4.782, 14.508], [6.061, 6.783, 23.168], [6.055, 5.531, 21.582], [6.219, 5.479, 19.424], [4.262, 9.173, 19.891], [0.851, 4.364, 19.968], [4.311, 0.24, 23.539], [7.848, 4.32, 20.048], [6.062, 8.256, 21.78], [7.203, 3.244, 15.512], [9.548, 5.532, 21.583], [7.85, 3.154, 17.321], [9.451, 0.436, 19.334], [9.56, 3.007, 21.78], [2.561, 1.533, 23.167], [1.019, 8.404, 18.232], [4.31, 5.489, 23.538], [0.924, 9.54, 19.904], [2.177, 9.898, 17.596], [9.505, 4.385, 17.861], [0.605, 6.887, 13.586], [9.391, 7.273, 15.947], [6.688, 9.341, 12.234], [5.756, 9.223, 18.287], [4.039, 0.369, 15.489], [5.734, 1.092, 16.889], [4.749, 4.896, 15.584], [5.035, 8.504, 19.058], [7.856, 9.819, 19.976], [9.39, 0.025, 14.729], [4.88, 0.721, 16.186], [8.426, 7.352, 15.34]]}, "structure_after_r2SCAN": {"cell_angstrom": [10.5, 10.5, 29.0], "elements": "Si O O O O O O Si O Si O O Si O Si Si O O O O O O O Si O Si Si Si O Si O O Si O Si O O O Si Si O O O O O O Si Si O O O O O O Si Si O O O O O Si Si O O O O Si O Si O Si O Hf Hf O Hf Hf Hf O O Hf Hf O O Hf Hf O Hf O O O O O O O Hf O Hf Hf O O O Hf O O O O O O Hf O O Hf O O O Hf O O O Hf O O O Hf O Hf O O O O O O O Hf Hf O Hf Hf O O O O O C O O O O O C O C C O", "tags": "000101010101000101100110101010011100000101101001111000110010110010111110122221212221221211212122211112212211221111111222222112211121212112212111111111111111", "positions_angstrom": [[4.192, 7.309, 6.526], [10.113, 2.678, 7.202], [5.676, 0.878, 5.404], [4.391, 4.646, 12.598], [7.445, 2.252, 6.91], [3.1, 6.855, 12.514], [2.158, 2.069, 6.681], [2.128, 6.585, 13.759], [2.629, 6.923, 6.299], [1.714, 3.363, 13.943], [1.363, 6.406, 8.627], [2.479, 5.206, 10.717], [7.486, 5.762, 8.861], [6.693, 7.176, 8.748], [5.198, 10.013, 6.223], [8.016, 0.383, 9.942], [8.448, 8.192, 6.66], [7.612, 5.176, 10.331], [7.042, 4.725, 12.864], [10.499, 6.681, 6.259], [5.989, 3.708, 5.537], [3.428, 2.532, 10.985], [0.514, 7.071, 10.914], [3.377, 1.341, 7.477], [9.108, 8.298, 12.315], [1.363, 6.176, 6.999], [8.222, 9.611, 12.436], [5.959, 2.256, 6.287], [4.307, 0.286, 11.883], [1.162, 3.162, 7.363], [6.44, 9.789, 7.245], [8.915, 3.229, 11.642], [1.115, 5.798, 10.094], [8.763, 0.193, 11.368], [8.837, 1.728, 7.507], [5.156, 6.067, 6.167], [8.263, 9.516, 9.063], [6.666, 4.734, 7.907], [5.213, 7.354, 9.364], [0.008, 3.328, 11.342], [4.788, 8.552, 5.62], [2.839, 2.275, 13.474], [4.81, 6.193, 10.404], [4.737, 2.256, 7.387], [6.424, 0.541, 10.251], [1.644, 3.34, 8.918], [6.424, 5.077, 6.313], [5.544, 9.994, 11.169], [8.419, 10.181, 13.962], [0.989, 2.662, 15.193], [0.742, 3.743, 12.728], [8.926, 6.031, 8.177], [8.643, 1.626, 9.115], [3.774, 10.405, 6.893], [4.016, 1.855, 12.37], [8.169, 4.691, 11.768], [4.245, 7.67, 8.124], [7.83, 5.786, 5.812], [5.111, 8.734, 10.266], [1.404, 4.589, 6.676], [9.237, 5.741, 12.35], [10.108, 7.056, 12.242], [8.938, 6.659, 6.667], [8.978, 0.225, 6.895], [10.08, 10.074, 17.654], [2.813, 1.052, 8.974], [0.048, 4.587, 10.3], [2.214, 2.208, 9.962], [0.82, 2.002, 10.819], [3.784, 5.676, 11.568], [5.356, 2.233, 13.179], [8.029, 9.513, 7.453], [7.579, 1.872, 18.578], [9.622, 1.857, 23.024], [4.375, 9.69, 21.923], [0.876, 8.252, 23.447], [6.124, 1.855, 23.024], [0.745, 3.475, 18.186], [9.622, 7.106, 23.023], [9.169, 1.104, 15.438], [2.624, 8.574, 21.63], [7.872, 9.693, 21.926], [2.624, 7.103, 23.02], [4.344, 1.59, 19.284], [0.87, 5.811, 23.39], [0.874, 4.44, 21.921], [9.421, 5.968, 19.349], [7.868, 5.813, 23.396], [2.478, 0.899, 19.145], [2.219, 4.794, 17.594], [7.875, 3.006, 23.45], [7.896, 7.038, 18.945], [6.124, 3.326, 21.635], [2.642, 7.339, 15.074], [7.875, 8.255, 23.451], [4.373, 8.252, 23.449], [7.872, 4.443, 21.924], [2.041, 2.094, 17.512], [0.665, 1.012, 16.327], [6.112, 0.729, 19.305], [5.154, 7.561, 18.882], [2.624, 3.323, 21.629], [4.372, 3.002, 23.449], [3.244, 5.886, 16.229], [7.869, 0.564, 23.399], [9.612, 0.604, 21.439], [0.717, 1.934, 19.629], [6.452, 4.641, 17.745], [0.876, 3.002, 23.448], [2.619, 0.599, 21.438], [2.508, 5.931, 19.317], [10.401, 7.479, 16.497], [2.766, 7.298, 17.834], [5.773, 3.969, 14.068], [0.091, 10.136, 14.675], [4.305, 5.076, 19.72], [9.838, 2.151, 17.51], [0.874, 9.69, 21.922], [9.622, 8.578, 21.635], [6.119, 0.603, 21.439], [0.87, 0.561, 23.392], [4.374, 4.441, 21.922], [2.62, 5.849, 21.437], [0.632, 7.126, 19.298], [2.165, 4.964, 14.431], [6.124, 7.104, 23.023], [6.118, 5.852, 21.437], [6.288, 5.796, 19.276], [4.424, 9.494, 19.738], [0.904, 4.646, 19.821], [4.374, 0.561, 23.394], [7.919, 4.618, 19.891], [6.125, 8.577, 21.635], [7.229, 3.415, 15.43], [9.611, 5.853, 21.438], [7.9, 3.464, 17.204], [9.445, 0.775, 19.171], [9.623, 3.328, 21.635], [2.624, 1.854, 23.022], [1.091, 8.694, 18.103], [4.373, 5.81, 23.393], [1.085, 9.81, 19.767], [2.215, 10.186, 17.413], [9.571, 4.721, 17.694], [0.599, 7.022, 13.526], [9.407, 7.389, 15.874], [6.631, 9.414, 12.277], [5.822, 9.533, 18.055], [4.145, -0.149, 14.982], [5.386, 1.237, 16.378], [4.786, 5.096, 15.47], [5.147, 8.811, 18.861], [7.887, 10.146, 19.833], [9.41, 0.146, 14.67], [4.765, 0.546, 15.677], [8.435, 7.277, 15.278]]}, "run_times": ["melt and quench of 2 cells with the learned potential PET-MAD, 64 runs (156 atoms): 2,138 to 4,787 s each on 4 vCPUs (AMD EPYC, Intel Xeon).", "r²SCAN relaxation, 121 runs (156 atoms): 128 to 679 s each on 16 vCPUs (AMD EPYC, Intel Xeon).", "HSE06 single point, 3 runs (156 atoms): 426 to 552 s each on 16 vCPUs (AMD EPYC)."]}